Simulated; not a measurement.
{"formula": "LaPdAl4", "space_group": "Pmma", "property": "plasma frequency and Fermi velocity", "method": {"name": "r²SCAN", "program": "The DFT code and BoltzTraP2 26.3.1", "known_error": "In our tests on 28 metals, its plasma frequencies missed the measured ones by 13% in the median and were mostly too high, most of all in the magnets Fe and FeSn, at 1.7 and 2.6 times the measured."}, "notes": ["BoltzTraP2 interpolated the bands from 1050 irreducible k-points. The sums over the Fermi surface are at 300 K, without spin–orbit coupling. The plasma frequency is Drude's, unscreened. All electrons are taken to have one mean free path λ, which isn't calculated. Correlations that make electrons heavier are left out."], "caution": "The crystal's structure or ground state is in some doubt; see the notes after the results.", "structure": {"cell": {"a": 7.863, "b": 4.173, "c": 7.107}, "sites": [["La", "2e", 0.25, 0, 0.3634], ["Pd", "2e", 0.25, 0, 0.8069], ["Al", "2a", 0, 0, 0], ["Al", "2f", 0.25, 0.5, 0.0406], ["Al", "4j", 0.0699, 0.5, 0.6872]], "relaxed_in": "r²SCAN", "starting_structure": "a calculated one from the Alexandria database"}, "values": {"plasma_frequency_eV": 2.97, "rms_fermi_velocity_1e5_m_per_s": 3.82, "resistivity_times_mean_free_path_1e-16_ohm_m2": 23.1, "lowest_plasma_frequency_eV": 2.59, "highest_plasma_frequency_eV": 3.19, "resistivity_times_mean_free_path_along_best_axis_1e-16_ohm_m2": 18.5, "resistivity_times_mean_free_path_along_worst_axis_1e-16_ohm_m2": 30.9}, "ground_state": {"method": "r²SCAN", "program": "dft", "energy_above_hull_meV_per_atom": 106, "magnetic_order": "none"}, "notes_on_the_results": {"notes": ["The plasma frequency is 3.19 eV along b, 3.09 along a and 2.59 along c, with a root mean square of 2.97. On their own k-mesh, these sums have 0.45 states per eV and atom at the Fermi level.", "The resistivity times λ is 18.5 × 10⁻¹⁶ Ω m² along b, 22.9 along a and 30.9 along c, with a harmonic mean of 23.1.", "The remaining notes are on the crystal's structure and ground state.", "Another structure of this formula, one built by analogy with a form of CePdAl₄, in space group Cmcm, lies 67 meV per atom below the crystal."]}, "run_times": {"this_property": ["r²SCAN single point with band energies, 7 runs (12 atoms, 180 k-points): from 8 s to 25 s (both of those: bands at 320 k-points) on 16 vCPUs, summing to 1.9 min.", "BoltzTraP2, band interpolation and Boltzmann transport, 4 runs (12 atoms): from 4 s (8 bands, 164 irreducible k-points) to 9 s (8 bands, 1,050 irreducible k-points) on 4 vCPUs (AMD EPYC), summing to 24 s.", "Together these used 31 vCPU-minutes."]}}